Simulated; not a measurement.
{"formula": "SrRh2Ge2", "space_group": "I4/mmm", "property": "surface energy and work function", "of": {"face": "(0 0 1)", "termination": "half a plane of Sr, with Ge at 1.45 Å beneath it as cut"}, "method": {"name": "r²SCAN on a slab", "program": "dft", "known_error": "In our r²SCAN tests, work functions were 0.2 eV too low on average and up to 0.7 (37 faces of 16 crystals), and five elements' mean surface energies within 21% of measurement; compounds' are untested."}, "notes": ["The surface stress is rough: in our test on one face of a metal, it went from 0.8 to 1.9 N/m with the mesh and the thickness.", "The cut leaves half of one plane on each side, and a face that ends in a whole plane can have very different values.", "The cut breaks 22.8 Sr–Ge (3.30 Å) and 22.8 Sr–Rh (3.43 Å) bonds per nm², for the two new faces together.", "The slab is bare and stoichiometric. A learned potential (PET-OMat) chose its cut and starting positions, from which r²SCAN relaxed it. A reconstruction may have been missed, and no other thickness was tried."], "structure": {"cell": {"a": 4.19, "c": 10.864}, "sites": [["Sr", "2a", 0, 0, 0], ["Rh", "4d", 0, 0.5, 0.25], ["Ge", "4e", 0, 0, 0.3664]], "relaxed_in": "r²SCAN", "starting_structure": "a calculated one from the Materials Project", "slab": {"atoms": 30, "thickness_A": 16.3, "surface_cell": {"a": 5.93, "b": 5.93, "gamma": 90.0}}}, "values": {"surface_energy_J_per_m2": 0.97, "work_function_eV": 1.61, "tensile_surface_stress_averaged_over_directions_N_per_m": 0.8, "outer_atoms_move_out_from_slab_middle_A": {"Sr": -0.27}}, "ground_state": {"method": "r²SCAN", "program": "dft", "energy_above_hull_meV_per_atom": 0, "magnetic_order": "none"}, "run_times": {"this_property": ["The learned potential PET-OMat, first guess at the structure, which DFT may not use (5 atoms): 10 s on 4 vCPUs (AMD EPYC).", "The learned potential PET-OMat, screening and relaxations of candidate slabs, 3 runs (at most 112 atoms): from 32 s (1 face) to 1.8 min (12 faces) on 16 vCPUs (AMD EPYC), summing to 3.0 min.", "r²SCAN relaxation in a fixed cell, 4 runs (cell with vacuum): from 28 s (20 atoms, 81 k-points, 6 steps) to 73 s (30 atoms, 45 k-points, 5 steps) on 16 vCPUs (AMD EPYC), summing to 3.5 min.", "r²SCAN single point, 6 runs: from 24 s (10 atoms, 1,200 k-points) to 72 s (40 atoms, 63 k-points, cell with vacuum) on 16 vCPUs (AMD EPYC), summing to 4.7 min.", "r²SCAN single point, 2 runs (5 atoms): 48 s (2,873 k-points) and 69 s (2,184 k-points) on 4 vCPUs (AMD EPYC).", "Together these used 3.1 vCPU-hours.", "These runs were for 4 cuts of its faces together."]}}